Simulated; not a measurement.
{"formula": "MgCd3Te4", "space_group": "Amm2", "property": "point defect", "of": {"defect": "Cd on Mg's site"}, "method": {"name": "r²SCAN+rVV10 supercell at one k-point, searched from several starting structures in PBEsol, corrected for its size, and set against HSE06's band edges", "program": "VASP 6.6.1, with our DFT code for the band edges and the permittivity, and pydefect 0.10.1 for the correction", "known_error": "This sort of defect wasn't checked systematically, but donors' levels deeper than 0.1 eV were 0.4 eV from measured ones on average, and anion vacancies' 0.6 eV; formation energies were 0.5 eV off for Schottky and Frenkel pairs, nearly all in halides, and a like calculation of neutral oxygen vacancies was 0.8 eV off."}, "notes": ["Charges from +2 to −2 were calculated, in a supercell of 48 atoms whose images lie 12.2 Å apart. There, at one mean-value k-point, away from Γ, VASP relaxed 15 defect structures with PBEsol, and then, with r²SCAN+rVV10, the best at each charge that the defect held. A relaxation stops, often at its first step in the second functional, once it is predicted to gain under 4 meV more in the first or 8 meV in the second, and that gain is counted. One that runs out of steps may have up to 50 meV left. The size correction (after Kumagai and Oba) uses a static permittivity of 9.5.", "An electron that might trap itself beside it wasn't sought. Only the nearest neighbours are listed, so longer bonds may be left out.", "The remaining notes are on the crystal's structure and ground state.", "The gap in r²SCAN+rVV10 is typically 20 to 30% too narrow, by our tests.", "With spin–orbit coupling a gap in r²SCAN+rVV10 is usually too narrow, so it needn't be nearer the real one than the gap without."], "caution": "Some of these results are doubtful; see the notes after them.", "structure": {"cell": {"a": 4.596, "b": 9.184, "c": 12.992}, "sites": [["Mg", "2a", 0, 0, 0], ["Cd", "2a", 0, 0, 0.498], ["Cd", "4e", 0.5, 0.2488, 0.249], ["Te", "2b", 0.5, 0, 0.1212], ["Te", "2b", 0.5, 0, 0.6239], ["Te", "4d", 0, 0.247, 0.8752]], "relaxed_in": "r²SCAN+rVV10", "starting_structure": "a calculated one, made by putting other elements into a structure from the Materials Project or the Crystallography Open Database and relaxing it with the learned potential PET-OMat"}, "values": {"host_band_gap_eV": 1.92, "stable_charges": [0], "transition_levels": [], "formation_energy_with_fermi_level_at_valence_band_top_eV": {"0": -0.01}, "formation_energy_with_fermi_level_in_mid_gap_eV": -0.01, "growth_for_these_energies": {"favours_the_defect": "most", "chemical_potentials_from_elements_at_0_K_eV": {"Cd": 0.0, "Mg": -1.02}, "in_equilibrium_with": ["solid CdTe from the Materials Project"]}}, "ground_state": {"method": "r²SCAN+rVV10", "program": "our DFT code", "energy_above_hull_meV_per_atom": 2, "magnetic_order": "none"}, "notes_on_the_results": {"notes": ["Aligned by the mean electrostatic potential, HSE06's valence-band top lies 0.23 eV below r²SCAN+rVV10's, and its conduction-band bottom 0.16 eV above r²SCAN+rVV10's, whose gap is 1.52 eV with the supercell's settings. These values leave out spin–orbit coupling, which narrows the ground state's gap by 0.25 eV. Unless it is said below, a deep level stays put while those edges move, so its depth changes by that edge's shift.", "The defect is neutral at every Fermi level, with no level in the gap.", "At a charge of 0, it has 4 Te at 2.81 Å, where Mg had 4 Te at 2.79 Å.", "These energies put the crystal 2 meV per atom above its competing phases of other formulas, which is within the functional's error, so it is taken as level with them, which narrows the chemical potentials' range or fixes them.", "With the Fermi level at the valence-band top, the formation energy is 1.09 eV at a charge of +2. By these runs that charge is never stable, and in a larger cell the defect may not keep it.", "When neutral it costs about nothing, so it mixes freely with the host."]}, "run_times": {"this_property": ["Our DFT code, r²SCAN single point, 2 runs (8 atoms): 6 s (32 k-points) and 13 s (128 k-points) on 4 vCPUs (AMD EPYC).", "Our DFT code, r²SCAN single point with band energies, 3 runs (8 atoms): from 6 s (32 k-points, bands at 10 k-points) to 23 s (32 k-points, bands at 63 k-points) on 4 vCPUs, summing to 42 s.", "Our DFT code, HSE06 single point with band energies (8 atoms, 45 k-points, bands at 1 k-point): 48 s on 16 vCPUs (AMD EPYC).", "Our DFT code, r²SCAN DFPT Γ-point phonons, permittivity and Born charges with their ground state (8 atoms, 54 k-points, 250-point k-mesh for the density and further k-points of its own for the field's response): 3.9 min on 4 vCPUs (AMD EPYC 9R45).", "pydefect, finite-size charge corrections, 14 runs: 2 s each on 4 vCPUs, summing to 28 s.", "Its runs, timed or not, include those on the perfect crystal, and any on an element, but not those behind its hull of competing phases."]}}